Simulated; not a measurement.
{"formula": "BaZnO2", "space_group": "R-3m", "property": "spin–orbit splittings at the band edges", "method": {"name": "r²SCAN with spin–orbit coupling", "program": "dft", "known_error": "In our tests on 11 semiconductors with no atom heavier than tellurium, r²SCAN's split-off energies were typically 5% under the measured ones (in Carrier and Wei, arXiv:cond-mat/0403409), while its gaps are usually too narrow, and its spin splittings have had only one test against measurement (Sakano et al., arXiv:1205.3005)."}, "notes": ["The bands, and so the gap, were made self-consistent with spin–orbit coupling, with no atom moved.", "The crystal has an inversion, which with time reversal keeps every level twofold, so no band's spins are split.", "Coordinates of k are in the reciprocal axes of the conventional cell.", "The remaining notes are on the crystal's structure and ground state.", "The gap in r²SCAN is typically 20 to 30% too narrow, by our tests."], "caution": "The crystal's structure or ground state is in some doubt; see the notes after the results.", "values": {"r²SCAN_gap_without_the_coupling_eV": 2.85, "r²SCAN_gap_with_the_coupling_eV": 2.83, "valence_top_at": "zone-boundary point k = (0.5, 0, 0.5)", "conduction_bottom_at": "Γ", "valence_spin_splitting_meV": 0, "valence_spin_splitting_coefficient_α_eV_Å": 0, "conduction_spin_splitting_meV": 0, "conduction_spin_splitting_coefficient_α_eV_Å": 0}, "structure": {"cell": {"a": 4.107, "c": 18.247}, "sites": [["Ba", "3a", 0, 0, 0], ["Zn", "3b", 0, 0, 0.5], ["O", "6c", 0, 0, 0.4045]], "relaxed_in": "r²SCAN", "starting_structure": "a calculated one from the Alexandria database"}, "ground_state": {"method": "r²SCAN", "program": "dft", "energy_above_hull_meV_per_atom": 155, "magnetic_order": "none"}, "notes_on_the_results": {"notes": ["Without the coupling, neither edge is a threefold level that lies clear of the other bands, so no split-off energy is given.", "The remaining notes are on the crystal's structure and ground state.", "The crystal lies 155 meV per atom above another structure of this formula, a measured one (COD 1540010) in space group P3_121."]}, "run_times": {"this_property": ["r²SCAN+SOC single point with band energies (4 atoms, 108 k-points, with a search for the band edges over many further k-points): 5 s on 16 vCPUs (AMD EPYC)."]}}